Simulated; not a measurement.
{"film": "amorphous In–Ga–Zn oxide (In:Ga:Zn = 5:1:6)", "defect": "an oxygen vacancy", "method": "Plane-wave PAW DFT in VASP 6.6.1, with the potentials In_d, Ga_d_GW, Zn, O and H, at 450 eV, in a periodic amorphous cell of about 72 metal atoms, made self-consistent at the one k-point (¼, ¼, ¼). Each run begins with a rough one in PBEsol, which in a charged cell gives a BRMIX warning, as it starts from neutral atoms. Every run is a single point at a structure that r²SCAN relaxed in our DFT code, in a cell that a learned potential had quenched. A defect's structure is a minimum from a search about one site. It needn't be the lowest there, nor its charge the stable one. The cell has one defect for about 100 O, and a uniform background cancels any charge. Its O are matched to the perfect film's by the least movement, which also names any vacant site, and a distance from the defect is from the nearest of that site and its H. r²SCAN and LAK are meta-GGAs, and HSE06 is a screened hybrid. A quadrupole coupling, as NMR sees it, is C_Q = eQV_zz/h, where V_zz is the largest principal value in size of the electric field gradient at the nucleus, with the atoms at rest and no spin. η is that tensor's asymmetry, from 0 to 1, and near 1 the sign of C_Q means little. Q is 2.85783 for ²H, −25.58 for ¹⁷O, 772 for ¹¹⁵In, 107 for ⁷¹Ga and 122 for ⁶⁷Zn, in mb (Pyykkö, Mol. Phys. 116, 1328, 2018), the last good to 8%. The cores are frozen, so their polarisation is left out. The atoms described are any H, any hydroxyl's O, the nearest metal to any H on metal and, where electrons are trapped, the nearby metal or pair of metals whose spheres gain most s electrons in r²SCAN. Beside an H, those must also match the metals that hold the electrons in our DFT code. If that leaves no O or no metal, the most changed one is added, which is that within 4 Å whose 1s level the defect moves most, up or down. In, Ga and Zn count as bonded to O within 2.65, 2.35 and 2.5 Å, and to H within 2.45, 2.2 and 2.25, and H to O within 1.3.", "film's_making": "The film is modelled by 7 cubic, periodic and stoichiometric cells of 162 atoms, with no surface and no hydrogen of their own. A learned potential cooled each from a melt, at 10 K/ps from 1,900 to 700 K, at no pressure. 1 more of this film's cells was dropped for beginning to crystallise. r²SCAN relaxed the cells to zero pressure, though a cube keeps a shear stress of about 1 GPa, and aged them: it put a vacancy (neutral, and +2) or a proton at each O, or a hydride beside each metal atom, relaxed, undid that and relaxed again, and kept any form that was over 0.04 eV lower with no O–O or metal–metal bond. A wider search can still find lower ones. A sputtered or ALD film isn't made so, and its structure may differ.", "known_errors": "Against PySCF's r²SCAN with all electrons in 11 small molecules, the gradients at In, Ga and Zn were on average 10 to 12% too small with the usual potentials, and 2 to 4% with semicore ones, which free the next s and p shells. With either they were about 4% too small at O, and 3% too large at H. In four cells of amorphous InGaZnO₄, semicore potentials raised In's by 10%, Ga's by 9% and Zn's by 4%. No value here is corrected for that. In five defects' cells with the usual potentials, a cutoff of 600 eV or four k-points moved an element's in r²SCAN by under 1% on average. No larger cell was tried, and no second code has repeated a film.", "lab_check": "Against seven measured couplings of Zn, Ga and O in crystalline oxides and hydroxides, r²SCAN's median miss was 20%, which misses our bar of 15%, LAK's 20% and HSE06's 18%. r²SCAN's were 20 to 26% too small at three Ga, 43% at the one Zn, and up to 17% too large at three O. With semicore potentials, which we tried afterwards, its median miss was 18%. We found none at In or H, or in a film.", "series": "Quadrupole couplings: oxygen vacancies in amorphous In–Ga–Zn oxide (In:Ga:Zn = 5:1:6)", "cell": {"name": "cell 7, site 139", "atoms_with_no_defect": "In30 Ga6 Zn36 O90", "side_Å": 12.73, "film's_density_g/cm³": 6.14}, "charge": "+2", "metals_about_the_vacant_site_in_the_perfect_film": "InGaZn2", "atoms_within_4_Å_of_the_defect_or_described_below,_by_their_numbers_in_this_cell,_xyz_in_Å": "the vacant site: 0.00 0.00 0.00; O 99: 0.71 0.11 -1.47; Zn 58: 1.60 0.94 0.25; Zn 54: -1.33 0.17 1.80; Ga 30: -0.51 -1.14 -2.06; O 139: 1.92 -0.49 1.55; In 24: 1.09 -2.24 0.58; O 154: -0.62 -1.83 1.81; O 143: -2.20 -0.45 -1.88; O 130: 0.00 -2.72 -1.23; Zn 60: 0.05 1.84 -2.49; O 131: 1.30 2.53 1.27; O 138: -3.09 -0.39 1.01; O 78: -1.93 2.07 1.77; O 145: 3.33 0.81 -0.63; O 86: -0.27 0.42 3.45; Zn 41: 0.90 -1.11 3.23; Zn 50: -3.35 -1.38 -0.62; In 25: 2.97 -0.76 -2.05; O 90: 2.68 -2.48 -0.70; O 118: 1.49 2.99 -1.83; O 129: -1.70 2.69 -2.09; In 23: -2.33 3.16 -0.07", "about_this_form": ["The perfect film here is a lower form of the cell, to which the search for this defect led."], "nuclei": [{"nucleus": "¹⁷O of atom 99", "is": "the most changed O within 4 Å", "neighbours_(and_how_many_O_each_metal_has)": "Ga at 1.85 Å (4 O), Zn at 2.10 Å (4 O), Zn at 2.11 Å (4 O), In at 2.48 Å (6 O)", "from_the_defect_Å": 1.64, "in_the_perfect_film": "Ga at 1.81 Å (4 O), Zn at 2.13 Å (4 O), In at 2.18 Å (6 O), In at 2.30 Å (6 O)", "moved_from_there_Å": 1.24, "in_the_perfect_film_in_r²SCAN": {"C_Q_MHz": 2.19, "η": 0.68}, "C_Q_MHz": {"r²SCAN": -2.94, "LAK": -2.78, "HSE06": -3.04}, "η": {"r²SCAN": 0.78, "LAK": 0.76, "HSE06": 0.77}}, {"nucleus": "⁶⁷Zn of atom 58", "is": "the most changed metal within 4 Å", "neighbours": "O at 1.92, 1.94, 1.96 and 2.10 Å; nearest metal Zn at 3.05 Å", "from_the_defect_Å": 1.87, "in_the_perfect_film": "O at 1.90, 1.92, 1.96 and 1.99 Å; nearest metal Zn at 3.07 Å", "moved_from_there_Å": 0.27, "in_the_perfect_film_in_r²SCAN": {"C_Q_MHz": 17.1, "η": 0.48}, "C_Q_MHz": {"r²SCAN": 16.9, "LAK": 17.2, "HSE06": -17.4}, "η": {"r²SCAN": 0.99, "LAK": 0.99, "HSE06": 0.96}}], "other_atoms_within_4_Å": {"columns": "the atom (and its neighbours), its distance from the defect in Å, C_Q in MHz in the perfect film in r²SCAN, the same here in r²SCAN, LAK and HSE06, and η here in r²SCAN", "rows": ["Zn 54 (4 O) 2.24 27.4 44.3 45.3 44.4 0.16", "Ga 30 (4 O) 2.41 8.8 11.8 11.8 12.2 0.81", "O 139 (InGaZn2) 2.51 2.51 -3.55 -3.42 -3.70 0.90", "In 24 (5 O, was 6 O) 2.56 -157 212 210 221 0.92", "O 154 (In3Zn2) 2.65 2.91 3.43 3.27 3.57 0.46", "O 143 (GaZn3) 2.93 3.18 -3.15 -3.00 -3.28 0.81", "O 130 (InGaZn2) 2.99 -2.05 -1.81 -1.81 -1.89 0.40", "Zn 60 (4 O) 3.10 19.1 15.4 15.7 15.7 0.87", "O 131 (InZn3) 3.11 -2.39 -2.83 -2.66 -2.97 0.50", "O 138 (InZn3) 3.28 -2.21 -2.28 -2.23 -2.35 0.81", "O 78 (In2Zn2) 3.34 -3.66 -3.24 3.19 -3.50 0.98", "O 145 (InZn3) 3.48 1.39 1.31 1.28 1.36 0.62", "O 86 (In2Zn2) 3.49 3.74 2.14 1.95 2.23 0.63", "Zn 41 (5 O, was 6 O) 3.53 -19.5 21.1 21.5 21.2 0.20", "Zn 50 (4 O) 3.68 27.2 28.8 29.3 29.1 0.45", "In 25 (6 O) 3.68 244 274 272 291 0.33", "O 90 (In3Zn) 3.72 -2.06 2.33 2.15 2.51 0.68", "O 118 (Zn4) 3.80 1.65 1.54 1.55 1.58 0.89", "O 129 (InZn3) 3.81 1.99 1.60 1.54 1.68 0.89", "In 23 (5 O) 3.93 -279 -282 -281 -299 0.42"]}, "run_times": ["r²SCAN ground state, with core levels and field gradients, in VASP, 2 runs (161 to 162 atoms): 534 to 661 s each on 16 vCPUs (AMD EPYC).", "LAK ground state, with core levels and field gradients, in VASP (161 atoms): 890 s on 16 vCPUs (AMD EPYC).", "HSE06 ground state, with core levels and field gradients, in VASP (161 atoms): 2,212 s on 16 vCPUs (AMD EPYC)."]}